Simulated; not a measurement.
{"formula": "Hf3Zn2Al3", "space_group": "Cmcm", "property": "orbital make-up of the electronic states", "method": {"name": "r²SCAN, with Löwdin's projections of the states", "program": "our DFT code", "known_error": "In our tests on 61 crystals, our DFT code and VASP agreed within 0.05 eV on a centre and 1 point on a share nine times in ten, but another choice of orbitals often changes a share by 10 to 60% of itself, and typically moves a centre by 0.1 eV, or by 0.3 for an early metal's d and 0.7 for a metal's p."}, "notes": ["Our DFT code projects the states on free atoms' orbitals, made orthogonal by Löwdin's method, and our own script averages over energy, so counts and shares are approximate.", "A shell's centre is the mean energy of the middle 80% of its filled states, over all its element's atoms, and its marks are the means around their 10% and 90% points. Its count includes its share of the bonds, so a formally empty shell has one too.", "In our tests against measurement (in arXiv:1505.05245 and arXiv:2007.11150), r²SCAN put the d states of Zn and Cd 1.6 to 3.2 eV too high.", "Energies are from the Fermi level, and states are counted down to −17 eV. A shell may have gaps between its marks, so its centre is a mean and needn't be a level. Weight in a distant band can pull a mark far out, and the centre too.", "Densities of states are of both spins, and are converged to about 5%, except beside narrow peaks and in dips. Those at the Fermi level are averaged over about 0.1 eV, so beside a steep edge they take in its tail.", "The rest of the states lies in shells that aren't named, such as most elements' outer s, or in no orbital, as between the atoms. Most metals' empty p shells aren't projected on, so their neighbours' counts and shares take in part of that weight.", "These states are calculated without spin–orbit coupling, which would split Hf 5d."], "values": {"filled_shells": {"Hf 5d": {"electrons_per_atom": 3.3, "centre_eV": -1.8, "lower_mark_eV": -5.5, "upper_mark_eV": -0.3}, "Zn 3d": {"electrons_per_atom": 9.9, "centre_eV": -7.66, "lower_mark_eV": -7.9, "upper_mark_eV": -7.4}, "Al 3p": {"electrons_per_atom": 2.7, "centre_eV": -2.92, "lower_mark_eV": -7.0, "upper_mark_eV": -0.9}}, "states_at_the_fermi_level_per_eV_per_atom": 0.36, "mean_states_per_eV_per_atom_in_ranges_from_the_fermi_level": {"−1.5 to 0 eV": 0.7, "−0.3 to 0 eV": 0.56, "0 to 0.3 eV": 0.31, "0 to 1.5 eV": 0.36}, "shares_at_the_fermi_level_percent": {"Hf 5d": 74, "Al 3p": 15, "Zn 3d": 1, "the rest": 10}, "states_at_the_fermi_level_per_eV_per_atom_of_its_element": {"Hf 5d": 0.71, "Zn 3d": 0.018, "Al 3p": 0.15}}, "structure": {"cell": {"a": 4.054, "b": 10.008, "c": 13.787}, "sites": [["Hf", "4c", 0, 0.1484, 0.25], ["Hf", "8f", 0, 0.4278, 0.115], ["Zn", "8f", 0, 0.285, 0.6089], ["Al", "4c", 0, 0.8689, 0.25], ["Al", "8f", 0, 0.119, 0.0388]], "relaxed_in": "r²SCAN", "starting_structure": "a calculated one from the Alexandria database"}, "ground_state": {"method": "r²SCAN", "program": "our DFT code", "energy_above_hull_meV_per_atom": 53, "magnetic_order": "none"}, "notes_on_the_results": {"notes": ["Within 1.5 eV of the Fermi level the density of states, per eV and atom and averaged over about 0.1 eV, is highest (0.99) at −1.35 eV. It stays above half of that from −2.12 to −0.12 eV, which reaches beyond those 1.5 eV. Within 1.5 eV of the Fermi level it is lowest (0.23) at +1.05 eV."]}, "run_times": {"this_property": ["Our DFT code, r²SCAN single point with density of states (16 atoms, 300 k-points, 1,620-point k-mesh for the density of states): 51 s on 16 vCPUs (AMD EPYC)."]}}